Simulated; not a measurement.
{"formula": "BePo", "space_group": "F-43m", "property": "Raman spectrum", "method": {"name": "harmonic modes at Γ, from force constants, Born charges and Raman tensors by perturbation theory in r²SCAN, with Placzek's formula for a powder's areas at 532 nm and 300 K, off resonance", "program": "The DFT code, with our own scripts for the modes, their symmetries and their areas", "known_error": "In our tests on 40 insulators, half of 110 measured Raman lines were met within 1.4%, and nine in ten within 7%; the line of largest area was the one that is measured strongest in 8 of 10 crystals (whose spectra we took from memory), and no efficiency was set against a measured one."}, "notes": ["The vibrations are calculated without spin–orbit coupling, which can shift them with such heavy atoms.", "Stability away from Γ wasn't calculated.", "The remaining notes are on the crystal's structure and ground state.", "Nearly all the compounds of Po from which the hull is built are copies of like elements' compounds, so a missing competing phase is likelier than usual.", "Without spin–orbit coupling, the gap in r²SCAN of a compound of Pb, Bi or Po can be far wider than the real one, as it is in PbTe and Bi₂Te₃.", "With spin–orbit coupling a gap in r²SCAN is usually too narrow, so it needn't be nearer the real one than the gap without."], "caution": "Some of these results are doubtful; see the notes after them.", "structure": {"cell": {"a": 5.87}, "sites": [["Be", "4a", 0, 0, 0], ["Po", "4c", 0.25, 0.25, 0.25]], "relaxed_in": "r²SCAN", "starting_structure": "a calculated one from the Materials Cloud three-dimensional crystals database, as copied in the data set Massive Atomic Diversity"}, "values": {"lines_allowed_by_symmetry": 1, "strongest_line_cm-1": 426, "strongest_line_percent_of_area": 100, "strongest_line_efficiency_1e-9_per_cm_per_sr": 3100, "total_efficiency_1e-9_per_cm_per_sr": 3100, "lines": [{"frequency_cm-1": 426, "symmetry": "T2", "area_percent_of_strongest": 100, "kinetic_energy_and_motion": "Be 96%"}], "optical_modes_by_where_symmetry_allows_them": {"Raman and infrared": "T2"}, "mean_electronic_permittivity": 8.37}, "ground_state": {"method": "r²SCAN", "program": "dft", "energy_above_hull_meV_per_atom": 0, "magnetic_order": "none"}, "notes_on_the_results": {"notes": ["With a least direct gap of only 2.21 eV in r²SCAN, the Raman strengths are rough, and in our test a gap of 1.2 eV gave ZnO the wrong strongest line. They grow fast as a gap narrows, so any error in the gap shows in them, and a laser of 2.33 eV that is near the real gap, or above it, gives other strengths, by resonance.", "Polar modes are given at their transverse frequencies, with only the Raman area that is scattered within about 15 cm⁻¹ of those. Their longitudinal and oblique waves scatter at other frequencies, up to 459 cm⁻¹, and are left out of the lines, the total and the shares."]}, "run_times": {"this_property": ["r²SCAN DFPT Γ-point phonons, permittivity and Born charges with their ground state (2 atoms, 7×7×7 k-mesh, 8×8×8 k-mesh for the field's response in a reduced basis, 12×12×12 k-mesh for the sum of the electric susceptibility): 32 s on 4 vCPUs (Intel Xeon 6975P-C).", "r²SCAN DFPT Raman tensors and χ⁽²⁾ with their ground state (2 atoms, 6×6×6 k-mesh, 8×8×8 non-uniform k-mesh for the field's response in a reduced basis): 89 s on 16 vCPUs (Intel Xeon).", "Together these used 26 vCPU-minutes."]}}